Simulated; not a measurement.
{"formula": "Nb3Ru2Ir", "space_group": "Cmmm", "property": "Bader charges", "method": {"name": "r²SCAN, with Bader's analysis of the density", "program": "our DFT code", "known_error": "In our tests on over 100 crystals, our DFT code's and VASP's mean charges of an element differed by 0.01 e in the median, and by about 0.3 e at most, in perchlorates, where our DFT code's match a calculation with all the electrons."}, "notes": ["Sites are numbered by element in the order of the structure's list, and are given only where an element's atoms differ by 0.05 e or more.", "A Bader charge is not an oxidation state: in a salt it's usually smaller, and in an alloy it also counts how the atoms share the space.", "Our own script averages the atoms' charges, and gives any maximum of the density on a bond between two like atoms of a non-metal or metalloid to those atoms.", "Electrons between the atoms, as in an electride, count as an atom's unless the density has a maximum there.", "The values leave out spin–orbit coupling."], "structure": {"cell": {"a": 4.195, "b": 12.605, "c": 7.193}, "sites": [["Nb", "4k", 0, 0, 0.2468], ["Nb", "8n", 0, 0.3339, 0.2428], ["Ru", "2b", 0.5, 0, 0], ["Ru", "2c", 0.5, 0, 0.5], ["Ru", "4i", 0, 0.1664, 0], ["Ir", "4j", 0, 0.1688, 0.5]], "relaxed_in": "r²SCAN", "starting_structure": "a calculated one from the Alexandria database"}, "values": {"mean_charges_e": {"Nb": 1.17, "Ru": -1.05, "Ir": -1.41}, "charges_of_unlike_sites_e": {"Ru1": -1.11, "Ru2": -0.86, "Ru3": -1.11}, "mean_basin_volumes_Å3": {"Nb": 13.1, "Ru": 17.9, "Ir": 20.1}}, "ground_state": {"method": "r²SCAN", "program": "our DFT code", "energy_above_hull_meV_per_atom": 107, "magnetic_order": "none"}, "run_times": {"this_property": ["Our DFT code, r²SCAN single point with Bader charges (12 atoms, 480 k-points): 12 s on 16 vCPUs (Intel Xeon)."]}}